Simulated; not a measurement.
{"formula": "CaRh2In5", "space_group": "Immm", "property": "electric field gradients and quadrupole couplings", "method": {"name": "r²SCAN", "program": "dft", "known_error": "In our tests on 74 crystals, 83 quadrupole couplings of various elements lay typically 10% from the measured ones, and within 25% four times in five, though small ones can be far off."}, "notes": ["The gradients are for atoms at rest. Vzz is the tensor's principal value of largest size. A coupling is the size of eQVzz/h, for the isotope's tabulated quadrupole moment Q (Stone, IAEA, INDC(NDS)-0833, 2021). A site's number counts its element's sites in the structure's order.", "Spin–orbit coupling is left out, which can move the gradients at and beside In. In our tests it moved some heavy elements' by next to nothing, and Bi's in Bi₂Se₃ by over half."], "caution": "Some of these results are doubtful; see the notes after them.", "values": {"sites": {"Ca": {"Vzz_1e21_V_per_m2": 2.35, "asymmetry": 0.17, "isotope": "43Ca", "quadrupole_coupling_size_MHz": 2.32, "highest_NQR_line_MHz": 0.496}, "Rh": {"Vzz_1e21_V_per_m2": -3.84, "asymmetry": 0.9}, "In1": {"Vzz_1e21_V_per_m2": -25.6, "asymmetry": 0.08, "Vzz_axis": "along c (towards a neighbouring Rh)", "isotope": "115In", "quadrupole_coupling_size_MHz": 479, "highest_NQR_line_MHz": 79.7}, "In2": {"Vzz_1e21_V_per_m2": -8.3, "asymmetry": 0.44, "Vzz_axis": "along b", "isotope": "115In", "quadrupole_coupling_size_MHz": 155, "highest_NQR_line_MHz": 25.4}}}, "structure": {"cell": {"a": 4.099, "b": 7.936, "c": 11.068}, "sites": [["Ca", "2a", 0, 0, 0], ["Rh", "4j", 0.5, 0, 0.2641], ["In", "2d", 0.5, 0, 0.5], ["In", "8l", 0, 0.2056, 0.3507]], "relaxed_in": "r²SCAN", "starting_structure": "a calculated one from the Alexandria database"}, "ground_state": {"method": "r²SCAN", "program": "dft", "energy_above_hull_meV_per_atom": 78, "magnetic_order": "none"}, "notes_on_the_results": {"notes": ["By Löwdin's projections, In1's p orbital along the axis of Vzz holds 0.82 electrons, and the two across it 0.61 each on average; In2's p orbital along the axis of Vzz holds 0.74 electrons, and the two across it 0.66 each on average. These counts move charge from anions to cations, so they compare only between sites with like neighbours, and to about 0.03 electron. In our tests such counts followed large changes of a gradient, but not always those of about 10%.", "At Ca and Rh, a coarser mesh of k-points may change the gradient by up to a quarter, or by 0.04 × 10²¹ V/m² where it is small.", "Where the asymmetry is near 1, Vzz's sign and axis say little."]}, "run_times": {"this_property": ["r²SCAN single point with electric field gradients, 2 runs (8 atoms): 13 s (1,080 k-points) and 22 s (2,304 k-points) on 16 vCPUs (Intel Xeon).", "r²SCAN single point (8 atoms, 540 k-points): 14 s on 4 vCPUs (AMD EPYC).", "Together these used 10 vCPU-minutes."]}}